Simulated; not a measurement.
{"formula": "RuSbO4", "space_group": "P2_1/c", "property": "electric field gradients and quadrupole couplings", "method": {"name": "r²SCAN", "program": "dft", "known_error": "In our tests on 74 crystals, none a known magnet or with a U, 83 quadrupole couplings lay typically 10% from the measured ones, but small ones can be far off, and in four salts with nearly degenerate d orbitals Fe's Mössbauer splittings were mostly 1.6 to 3 times too large."}, "notes": ["The gradients are for atoms at rest. Vzz is the tensor's principal value of largest size. A coupling is the size of eQVzz/h, for the isotope's tabulated quadrupole moment Q (Stone, IAEA, INDC(NDS)-0833, 2021). A site's number counts its element's sites in the structure's order.", "Spin–orbit coupling is left out, which can move the gradients at and beside Sb. In our tests it moved some heavy elements' by next to nothing, and Bi's in Bi₂Se₃ by over half.", "The gradients are those of the magnetic state, whose order, uneven filling of the orbitals or slight distortion can give a site a gradient or an asymmetry that the structure's symmetry forbids. Where it makes a site's atoms differ, the largest is given. An NQR line leaves out the hyperfine field of that order, which would split it.", "The remaining notes are on the crystal's structure and ground state.", "The magnetic orders were compared without spin–orbit coupling, which is strong on Ru, and can change which is lowest.", "r²SCAN can choose the wrong magnetic order, or give one to a crystal that really has none."], "caution": "The crystal's structure or ground state is in some doubt; see the notes after the results.", "values": {"sites": {"Ru": {"Vzz_1e21_V_per_m2": -12.9, "asymmetry": 0.51, "isotope": "101Ru", "quadrupole_coupling_size_MHz": 143, "highest_NQR_line_MHz": 41.0}, "Sb": {"Vzz_1e21_V_per_m2": -8.2, "asymmetry": 0.18, "Vzz_axis": "at 19° to its shortest bond (to O)", "isotope": "121Sb", "quadrupole_coupling_size_MHz": 108, "highest_NQR_line_MHz": 32.1}, "O1": {"Vzz_1e21_V_per_m2": -10.6, "asymmetry": 0.48, "isotope": "17O", "quadrupole_coupling_size_MHz": 6.59, "highest_NQR_line_MHz": 1.9}, "O2": {"Vzz_1e21_V_per_m2": -12.1, "asymmetry": 0.45, "isotope": "17O", "quadrupole_coupling_size_MHz": 7.51, "highest_NQR_line_MHz": 2.17}}}, "structure": {"cell": {"a": 5.576, "b": 4.647, "c": 5.612, "beta": 111.58}, "sites": [["Ru", "2a", 0, 0, 0], ["Sb", "2d", 0.5, 0, 0.5], ["O", "4e", 0.156, 0.1913, 0.3517], ["O", "4e", 0.3519, 0.6979, 0.6616]], "relaxed_in": "r²SCAN", "starting_structure": "a calculated one from the Alexandria database"}, "ground_state": {"method": "r²SCAN", "program": "dft", "energy_above_hull_meV_per_atom": 0, "magnetic_order": "antiferromagnetic"}, "notes_on_the_results": {"notes": ["By Löwdin's projections, Sb's p orbital along the axis of Vzz holds 0.58 electrons, and the two across it 0.57 each on average. These counts move charge from anions to cations, so they compare only between sites with like neighbours, and to about 0.03 electron. In our tests an imbalance of under 0.2 electron followed the gradient poorly.", "The remaining notes are on the crystal's structure and ground state.", "Without a U, the gap in r²SCAN of a compound with moments on an open d shell can be several times too narrow."]}, "run_times": {"this_property": ["r²SCAN single point with electric field gradients (24 atoms, 144 k-points, spin-polarised): 45 s on 16 vCPUs (AMD EPYC).", "r²SCAN single point (24 atoms, 144 k-points, spin-polarised): 55 s on 16 vCPUs (AMD EPYC).", "Together these used 27 vCPU-minutes."]}}